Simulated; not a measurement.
{"material": "amorphous Sb₅₉Te₂₃Se₁₈", "nominal_atomic_percent": {"Sb": 59.0, "Se": 18.0, "Te": 23.0}, "how_its_cells_were_made": "A learned potential (a NEP) cooled 6 melts of about 100 atoms (starting temperature 1200 K) at 0.7 to 6.3 K/ps, under 0.3 GPa, and another, PET-MAD, annealed them. VASP, in r²SCAN+rVV10 without spin, then relaxed each glass's atoms and volume at 0 K. The melts were cooled under a load, which was chosen to bring six trial glasses near their measured densities. So fast a quench leaves more disorder than a real glass has, and the composition may really crystallise or unmix.", "cell": "Number 2 of 6. One cell's values scatter about the glass's.", "atoms_in_the_cell": {"Sb": 60, "Se": 18, "Te": 23}, "structure": {"method": "A learned potential's quench, last relaxed in r²SCAN+rVV10 by our DFT code.", "cubic_cell_side_angstrom": 14.88, "positions_angstrom": {"Sb": [[7.37, 3.59, 13.53], [0.58, 11.25, 12.89], [9.23, 11.51, 2.09], [7.14, 14.82, 3.29], [14.4, 7.58, 5.2], [6.19, 13.34, 5.61], [6.71, 6.58, 4.32], [6.13, 9.1, 6.51], [3.78, 5.17, 2.1], [3.7, 2.33, 4.95], [2.86, 10.48, 4.3], [8.47, 7.8, 7.65], [0.2, 13.31, 8.58], [11.24, 3.93, 13.28], [7.74, 10.67, 13.68], [10.14, 9.99, 6.56], [14.78, 10.12, 6.54], [11.63, 10.24, 12.45], [9.92, 2.29, 1.32], [12.69, 1.35, 1.6], [3.55, 7.92, 7.18], [8.99, 1.46, 7.96], [10.98, 8.08, 4.54], [2.9, 10.54, 14.6], [1.11, 3.34, 13.94], [6.02, 8.35, 13.89], [2.73, 9.25, 10.91], [2.76, 13.36, 11.03], [1.11, 10.21, 2.05], [4.27, 2.59, 11.25], [7.48, 10.87, 4.46], [4.32, 0.63, 2.67], [6.34, 0.95, 10.02], [9.26, 7.11, 10.88], [7.14, 13.85, 11.88], [6.92, 12.55, 0.86], [9.66, 13.24, 10.47], [2.55, 14.75, 13.64], [12.28, 6.07, 0.07], [12.82, 11.57, 4.9], [5.26, 10.61, 2.59], [13.17, 14.82, 11.71], [10.1, 9.31, 14.76], [0.32, 6.19, 7.64], [3.47, 13.42, 4.5], [12.51, 9.66, 8.34], [12.18, 3.99, 10.48], [1.62, 3.6, 3.42], [8.3, 0.16, 14.37], [5.65, 4.44, 7.94], [8.58, 2.43, 3.95], [13.29, 2.1, 13.78], [14.52, 0.57, 4.89], [3.9, 6.87, 9.85], [11.88, 4.13, 6.01], [5.77, 10.89, 8.91], [0.15, 7.14, 12.62], [10.72, 4.96, 2.27], [2.14, 0.31, 6.34], [12.55, 13.37, 1.1]], "Se": [[11.82, 1.46, 9.95], [12.89, 4.42, 3.64], [3.54, 13.08, 0.45], [13.19, 12.38, 10.0], [13.68, 10.02, 14.28], [0.16, 13.65, 13.94], [5.92, 4.56, 11.58], [8.5, 5.69, 6.04], [2.54, 7.83, 13.33], [12.4, 9.73, 3.05], [3.7, 4.61, 14.56], [0.28, 8.63, 10.35], [8.87, 1.8, 12.27], [5.33, 8.18, 1.66], [13.31, 14.22, 6.89], [3.24, 10.6, 8.35], [3.48, 3.3, 8.87], [4.22, 5.47, 6.05]], "Te": [[9.1, 10.5, 10.45], [10.8, 13.25, 13.5], [14.74, 13.06, 3.32], [12.44, 6.83, 7.86], [1.8, 7.73, 3.34], [0.77, 4.68, 11.33], [11.9, 7.42, 11.58], [4.4, 14.19, 8.82], [9.36, 4.48, 9.96], [10.82, 1.43, 5.68], [1.24, 1.4, 1.76], [0.09, 5.47, 0.67], [8.58, 6.96, 13.9], [6.56, 2.11, 6.47], [5.15, 11.82, 11.91], [5.69, 1.59, 14.57], [6.52, 4.31, 2.49], [0.77, 0.77, 10.3], [14.41, 3.47, 7.12], [6.18, 8.41, 10.41], [8.65, 8.13, 2.89], [10.57, 13.71, 3.13], [8.89, 13.57, 7.67]]}}, "density": {"method": "The volume that VASP's r²SCAN+rVV10 gave after the learned potential's quench.", "known_error": "It was about 4% under the measured density in 32 chalcogenide glasses and films.", "g_per_cm3": 5.88}, "thermal_conductivity": {"method": "Calculated by the harmonic theory of Allen and Feldman, in r²SCAN+rVV10 without spin, by our plane-wave PAW DFT code. That relaxed the cell's atoms again at its volume, to 0.003 eV/Å, and found its force constants by perturbation theory, at 300 eV and Γ. They were interpolated to 4×4×4 wavevectors. The long-ranged forces of the Born charges are left out in this cell, where the filled and empty levels at that k-point, which may be a defect's, lie within 0.5 eV, and the levels there are smeared by 0.05 eV. A mode's diffusivity sums its couplings to the others by the heat flux, and we gave that sum's delta function a Gaussian's standard deviation of 0.28 meV, which is four spacings of the lower half of the modes. The modes have Bose–Einstein statistics, and the structure is frozen at every temperature. Anharmonicity, the long free paths of sound waves, any electrons' heat and a film's interfaces are left out.", "known_error": "It usually reads low, and it failed its check on changes. For about 35 chalcogenide glasses and films at room temperature, it gave a median of about 0.75 of the measured value, and 0.6 to 1.15 for eight in ten. Most bulk selenides read about 0.7, as did Ge₂Sb₂Te₅, the best-measured film, while one laboratory's films and two Te-rich glasses mostly read high. It followed the changes among bulk Ge–Ga–Se glasses, but among like tellurides it did worse than assuming none. Other temperatures are unchecked, and many such glasses soften or crystallise below 600 K.", "cautions": ["Some of these results are doubtful; see the notes after them."], "at_300_k_w_per_m_k": 0.152, "along_x_y_and_z_at_300_k_w_per_m_k": [0.15, 0.158, 0.146], "by_temperature_w_per_m_k": {"100 K": 0.142, "150 K": 0.148, "200 K": 0.15, "250 K": 0.151, "300 K": 0.152, "400 K": 0.152, "500 K": 0.153, "600 K": 0.153}, "notes_on_the_results": {"cautions": ["In this cell, some interpolated modes away from Γ are imaginary, and are left out."]}}, "notes_on_the_results": {"remarks": ["3 of the 6 melts showed Bragg peaks at first, and ended amorphous only when cooled again, faster."]}, "run_times": ["r²SCAN+rVV10 relaxation, perturbation theory and Allen–Feldman sums in our DFT code (101 atoms): 3,093 s on 16 vCPUs (AMD EPYC)."]}